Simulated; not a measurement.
{"formula": "Na2PbUO6", "space_group": "R3", "property": "band gap", "method": {"name": "HSE06, without phonons or spin–orbit coupling, but for the values that name the coupling", "program": "dft", "known_error": "In our three tests on gaps that end in an empty f level, HSE06 without spin–orbit coupling lay 0 to 1.1 eV above the measured optical gap."}, "notes": ["The change that spin–orbit coupling makes to the gap is from HSE06 made self-consistent with it.", "Coordinates of k are in the reciprocal axes of the conventional cell."], "values": {"band_gap_eV": 2.92, "gap_type": "indirect", "valence_top_at": "zone-boundary point k = (0.5, 0, 0.5)", "conduction_bottom_at": "zone-boundary point k = (0, 0, 1.5)", "least_direct_gap_eV": 3.07, "least_direct_gap_at": "zone-boundary point k = (0, 0, 1.5)", "band_gap_with_spin_orbit_eV": 2.76, "gap_type_with_spin_orbit": "direct, or nearly so", "least_direct_gap_with_spin_orbit_eV": 2.76}, "structure": {"cell": {"a": 5.735, "c": 14.518}, "sites": [["Na", "3a", 0, 0, 0], ["Na", "3a", 0, 0, 0.4984], ["Pb", "3a", 0, 0, 0.2282], ["U", "3a", 0, 0, 0.7268], ["O", "9b", 0.0005, 0.4062, 0.4705], ["O", "9b", 0.0788, 0.7291, 0.3076]], "relaxed_in": "r²SCAN", "starting_structure": "a calculated one from the Alexandria database"}, "ground_state": {"method": "r²SCAN", "program": "dft", "energy_above_hull_meV_per_atom": 27, "band_gap_eV": 1.95, "band_gap_with_spin_orbit_eV": 1.75, "magnetic_order": "none"}, "run_times": {"this_property": ["HSE06 single point (10 atoms, 4×4×4 k-mesh): 11 s on 16 vCPUs (AMD EPYC).", "HSE06 single point with band energies (10 atoms, 3×3×3 k-mesh, bands at 4 k-points): 23 s on 16 vCPUs (Intel Xeon).", "HSE06+SOC single point with band energies (10 atoms, 3×3×3 k-mesh, bands at 4 k-points): 2.3 min on 16 vCPUs (Intel Xeon).", "Together these used 46 vCPU-minutes."]}}